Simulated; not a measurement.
{"series": "dissociative adsorption, as the reaction changes (crystal: GaAs; face: (111)B-2×2; cover of the other sites: none; at two atoms of one trimer (bare As and bare As))", "what_changes": "the reaction", "about": "These values are gathered from the members' own records, and the series may have further members that aren't given here. A pair of members is compared in the methods that have both. The methods disagree on it if two put it in opposite orders, each by more than any stated margin, and it's otherwise too close to tell if one is within that margin. Signs are counted likewise. A percentage is null where the mean size is within the margin. Agreement between methods doesn't show that they're right.", "quantities": [{"quantity": "the barrier from the lowest earlier minimum on the surface to the saddle, in eV"}, {"quantity": "the largest rise on the whole way from the reactants to the products, any desorption included, in eV"}, {"quantity": "the saddle's energy from the gas, in eV"}, {"quantity": "the adsorption energy, in eV", "methods_and_checks": ["Plane-wave PAW DFT on slabs in the DFT code, with no zero-point terms. A learned potential proposed the structures, r²SCAN+rVV10 converged them, and any other method is a single point on those. This sort of step missed our check against measurements. Against 3 measured activation energies of hydrides' and HCl's sticking on Si(001) and Ge(001), with zero-point terms added and the lowest of our mechanisms for each, r²SCAN+rVV10 was off by 0.33 eV on average (98% of their mean size), and too low in each. On the same structures the error was 0.26 eV (77%) in HSE06-D3(BJ), 0.21 eV (62%) in rev-vdW-DF2, 0.19 eV (57%) in RPBE. An apparent activation energy of sticking is only a rough measure of the saddle's energy from the gas. RPBE has no dispersion term, so can put a state that dispersion binds, as it does a large adsorbed molecule, far too high. The methods' agreement is therefore also counted without it."], "members": [{"member": "Al(CH₃)₃(g) → Al(CH₃)₂* + CH₃*", "r²SCAN+rVV10": -0.61, "HSE06-D3(BJ)": -0.8, "rev-vdW-DF2": -0.54, "RPBE": 0.18}, {"member": "AsH₂C(CH₃)₃(g) → AsHC(CH₃)₃* + H*", "r²SCAN+rVV10": -0.41, "HSE06-D3(BJ)": -0.63, "rev-vdW-DF2": -0.38, "RPBE": 0.28}, {"member": "AsH₃(g) → AsH₂* + H*", "r²SCAN+rVV10": -0.25, "HSE06-D3(BJ)": -0.42, "rev-vdW-DF2": -0.24, "RPBE": 0.12}, {"member": "CBr₄(g) → CBr₃* + Br*", "note": "Its own record lists a doubt.", "r²SCAN+rVV10": -0.55, "HSE06-D3(BJ)": -0.75, "rev-vdW-DF2": -0.52, "RPBE": 0.08}, {"member": "CCl₄(g) → CCl₃* + Cl*", "note": "Its own record lists a doubt. One of its states has partly filled levels, and so no true spin state. ", "r²SCAN+rVV10": -0.38, "HSE06-D3(BJ)": -0.52, "rev-vdW-DF2": -0.35, "RPBE": 0.33}, {"member": "Ga(CH₃)₃(g) → Ga(CH₃)₂* + CH₃*", "note": "Its own record lists a doubt. ", "r²SCAN+rVV10": -0.55, "HSE06-D3(BJ)": -0.71, "rev-vdW-DF2": -0.47, "RPBE": 0.27, "ωB97M-V": -0.56}, {"member": "Ga(C₂H₅)₃(g) → Ga(C₂H₅)₂* + C₂H₅*", "note": "Its own record lists a doubt. ", "r²SCAN+rVV10": -0.79, "HSE06-D3(BJ)": -1.02, "rev-vdW-DF2": -0.71, "RPBE": 0.37, "ωB97M-V": -0.84}, {"member": "GaCl₃(g) → GaCl₂* + Cl*", "r²SCAN+rVV10": -0.89, "HSE06-D3(BJ)": -1.12, "rev-vdW-DF2": -0.78, "RPBE": 0.03}, {"member": "HCl(g) → Cl* + H*", "note": "Its own record lists a doubt. ", "r²SCAN+rVV10": -0.33, "HSE06-D3(BJ)": -0.4, "rev-vdW-DF2": -0.31, "RPBE": -0.07, "ωB97M-V": -0.28}, {"member": "H₂(g) → H* + H*", "r²SCAN+rVV10": -0.05, "HSE06-D3(BJ)": -0.08, "rev-vdW-DF2": -0.06, "RPBE": 0.0}, {"member": "H₂O(g) → OH* + H*", "r²SCAN+rVV10": -0.27, "HSE06-D3(BJ)": -0.26, "rev-vdW-DF2": -0.21, "RPBE": 0.11}, {"member": "H₂S(g) → SH* + H*", "note": "Its own record lists a doubt. ", "r²SCAN+rVV10": -0.23, "HSE06-D3(BJ)": -0.33, "rev-vdW-DF2": -0.22, "RPBE": 0.03, "ωB97M-V": -0.23}, {"member": "In(CH₃)₃(g) → In(CH₃)₂* + CH₃*", "note": "Its own record lists a doubt. ", "r²SCAN+rVV10": -0.59, "HSE06-D3(BJ)": -0.77, "rev-vdW-DF2": -0.5, "RPBE": 0.27}, {"member": "PH₂C(CH₃)₃(g) → PHC(CH₃)₃* + H*", "r²SCAN+rVV10": -0.42, "HSE06-D3(BJ)": -0.62, "rev-vdW-DF2": -0.41, "RPBE": 0.28, "ωB97M-V": -0.52}, {"member": "PH₃(g) → PH₂* + H*", "r²SCAN+rVV10": -0.24, "HSE06-D3(BJ)": -0.39, "rev-vdW-DF2": -0.23, "RPBE": 0.19}, {"member": "Sb(CH₃)₃(g) → Sb(CH₃)₂* + CH₃*", "note": "Its own record lists a doubt. ", "r²SCAN+rVV10": -0.54, "HSE06-D3(BJ)": -0.83, "rev-vdW-DF2": -0.48, "RPBE": 0.27}, {"member": "SiH₄(g) → SiH₃* + H*", "note": "Its own record lists a doubt. ", "r²SCAN+rVV10": -0.24, "HSE06-D3(BJ)": -0.39, "rev-vdW-DF2": -0.24, "RPBE": 0.14, "ωB97M-V": -0.31}, {"member": "Si₂H₆(g) → SiH₃* + SiH₃*", "r²SCAN+rVV10": -0.39, "HSE06-D3(BJ)": -0.62, "rev-vdW-DF2": -0.35, "RPBE": 0.36, "ωB97M-V": -0.51}, {"member": "Zn(CH₃)₂(g) → ZnCH₃* + CH₃*", "note": "In its lowest product a fragment is also bonded to a further atom of the surface, and other members may have missed such a form.", "r²SCAN+rVV10": -0.37, "HSE06-D3(BJ)": -0.52, "rev-vdW-DF2": -0.25, "RPBE": 0.5}, {"member": "Zn(C₂H₅)₂(g) → ZnC₂H₅* + C₂H₅*", "r²SCAN+rVV10": -0.51, "HSE06-D3(BJ)": -0.7, "rev-vdW-DF2": -0.4, "RPBE": 0.52}], "agreement": {"margin": 0.03, "all methods but RPBE": {"on_each_member's_sign": {"agree": 20, "disagree": 0}, "on_each_pair's_order": {"agree": 152, "disagree": 4, "too_close_to_tell": 34}}, "all methods": {"on_each_member's_sign": {"agree": 1, "disagree": 16, "too_close_to_tell": 3}, "on_each_pair's_order": {"agree": 50, "disagree": 105, "too_close_to_tell": 35}}, "HSE06-D3(BJ) against r²SCAN+rVV10": {"on_each_member's_sign": {"agree": 20, "disagree": 0}, "on_each_pair's_order": {"agree": 161, "disagree": 2, "too_close_to_tell": 27}, "mean_difference": -0.164, "mean_absolute_difference_as_percent_of_the_mean_size": 38.2, "mean_absolute_difference_in_changes_between_members_as_percent_of_their_mean_size": 34.7}, "rev-vdW-DF2 against r²SCAN+rVV10": {"on_each_member's_sign": {"agree": 20, "disagree": 0}, "on_each_pair's_order": {"agree": 157, "disagree": 1, "too_close_to_tell": 32}, "mean_difference": 0.048, "mean_absolute_difference_as_percent_of_the_mean_size": 11.4, "mean_absolute_difference_in_changes_between_members_as_percent_of_their_mean_size": 20.3}, "ωB97M-V against r²SCAN+rVV10": {"on_each_member's_sign": {"agree": 7, "disagree": 0}, "on_each_pair's_order": {"agree": 18, "disagree": 0, "too_close_to_tell": 3}, "mean_difference": -0.0429, "mean_absolute_difference_as_percent_of_the_mean_size": 13.6, "mean_absolute_difference_in_changes_between_members_as_percent_of_their_mean_size": 32.2}, "RPBE against r²SCAN+rVV10": {"on_each_member's_sign": {"agree": 1, "disagree": 16, "too_close_to_tell": 3}, "on_each_pair's_order": {"agree": 55, "disagree": 99, "too_close_to_tell": 36}, "mean_difference": 0.644, "mean_absolute_difference_as_percent_of_the_mean_size": 149.5, "mean_absolute_difference_in_changes_between_members_as_percent_of_their_mean_size": 145.2}}}, {"quantity": "the reaction energy, in eV", "methods_and_checks": ["Plane-wave PAW DFT on slabs in the DFT code, with no zero-point terms. A learned potential proposed the structures, r²SCAN+rVV10 converged them, and any other method is a single point on those. This sort of step missed our check against measurements. Against 3 measured activation energies of hydrides' and HCl's sticking on Si(001) and Ge(001), with zero-point terms added and the lowest of our mechanisms for each, r²SCAN+rVV10 was off by 0.33 eV on average (98% of their mean size), and too low in each. On the same structures the error was 0.26 eV (77%) in HSE06-D3(BJ), 0.21 eV (62%) in rev-vdW-DF2, 0.19 eV (57%) in RPBE. An apparent activation energy of sticking is only a rough measure of the saddle's energy from the gas. RPBE has no dispersion term, so can put a state that dispersion binds, as it does a large adsorbed molecule, far too high. The methods' agreement is therefore also counted without it."], "members": [{"member": "Al(CH₃)₃(g) → Al(CH₃)₂* + CH₃*", "r²SCAN+rVV10": -0.9, "HSE06-D3(BJ)": -1.21, "rev-vdW-DF2": -0.7, "RPBE": 0.17}, {"member": "AsH₂C(CH₃)₃(g) → AsHC(CH₃)₃* + H*", "r²SCAN+rVV10": -0.44, "HSE06-D3(BJ)": -0.73, "rev-vdW-DF2": -0.37, "RPBE": 0.45}, {"member": "AsH₃(g) → AsH₂* + H*", "r²SCAN+rVV10": -0.21, "HSE06-D3(BJ)": -0.44, "rev-vdW-DF2": -0.17, "RPBE": 0.35}, {"member": "CBr₄(g) → CBr₃* + Br*", "note": "Its own record lists a doubt.", "r²SCAN+rVV10": -0.92, "HSE06-D3(BJ)": -1.29, "rev-vdW-DF2": -0.86, "RPBE": 0.37}, {"member": "CCl₄(g) → CCl₃* + Cl*", "note": "Its own record lists a doubt. One of its states has partly filled levels, and so no true spin state. ", "r²SCAN+rVV10": -0.79, "HSE06-D3(BJ)": -1.01, "rev-vdW-DF2": -0.76, "RPBE": 0.3}, {"member": "Ga(CH₃)₃(g) → Ga(CH₃)₂* + CH₃*", "note": "Its own record lists a doubt. ", "r²SCAN+rVV10": -0.9, "HSE06-D3(BJ)": -1.17, "rev-vdW-DF2": -0.71, "RPBE": 0.22, "ωB97M-V": -0.97}, {"member": "Ga(C₂H₅)₃(g) → Ga(C₂H₅)₂* + C₂H₅*", "note": "Its own record lists a doubt. ", "r²SCAN+rVV10": -1.31, "HSE06-D3(BJ)": -1.63, "rev-vdW-DF2": -1.09, "RPBE": 0.23, "ωB97M-V": -1.4}, {"member": "GaCl₃(g) → GaCl₂* + Cl*", "r²SCAN+rVV10": -0.35, "HSE06-D3(BJ)": -0.64, "rev-vdW-DF2": -0.35, "RPBE": 0.53}, {"member": "HCl(g) → Cl* + H*", "note": "Its own record lists a doubt. ", "r²SCAN+rVV10": -0.19, "HSE06-D3(BJ)": -0.26, "rev-vdW-DF2": -0.16, "RPBE": 0.31, "ωB97M-V": -0.24}, {"member": "H₂(g) → H* + H*", "r²SCAN+rVV10": 0.17, "HSE06-D3(BJ)": 0.08, "rev-vdW-DF2": 0.27, "RPBE": 0.46}, {"member": "H₂O(g) → OH* + H*", "r²SCAN+rVV10": 0.35, "HSE06-D3(BJ)": 0.42, "rev-vdW-DF2": 0.4, "RPBE": 0.82}, {"member": "H₂S(g) → SH* + H*", "note": "Its own record lists a doubt. ", "r²SCAN+rVV10": -0.15, "HSE06-D3(BJ)": -0.28, "rev-vdW-DF2": -0.11, "RPBE": 0.41, "ωB97M-V": -0.19}, {"member": "In(CH₃)₃(g) → In(CH₃)₂* + CH₃*", "note": "Its own record lists a doubt. ", "r²SCAN+rVV10": -1.2, "HSE06-D3(BJ)": -1.48, "rev-vdW-DF2": -0.98, "RPBE": -0.02}, {"member": "PH₂C(CH₃)₃(g) → PHC(CH₃)₃* + H*", "r²SCAN+rVV10": -0.26, "HSE06-D3(BJ)": -0.54, "rev-vdW-DF2": -0.19, "RPBE": 0.78, "ωB97M-V": -0.35}, {"member": "PH₃(g) → PH₂* + H*", "r²SCAN+rVV10": -0.02, "HSE06-D3(BJ)": -0.21, "rev-vdW-DF2": 0.02, "RPBE": 0.53}, {"member": "Sb(CH₃)₃(g) → Sb(CH₃)₂* + CH₃*", "note": "Its own record lists a doubt. ", "r²SCAN+rVV10": -0.6, "HSE06-D3(BJ)": -0.97, "rev-vdW-DF2": -0.51, "RPBE": 0.41}, {"member": "SiH₄(g) → SiH₃* + H*", "note": "Its own record lists a doubt. ", "r²SCAN+rVV10": -0.18, "HSE06-D3(BJ)": -0.41, "rev-vdW-DF2": -0.08, "RPBE": 0.43, "ωB97M-V": -0.28}, {"member": "Si₂H₆(g) → SiH₃* + SiH₃*", "r²SCAN+rVV10": -0.39, "HSE06-D3(BJ)": -0.74, "rev-vdW-DF2": -0.31, "RPBE": 0.54, "ωB97M-V": -0.58}, {"member": "Zn(CH₃)₂(g) → ZnCH₃* + CH₃*", "note": "In its lowest product a fragment is also bonded to a further atom of the surface, and other members may have missed such a form.", "r²SCAN+rVV10": -1.06, "HSE06-D3(BJ)": -1.32, "rev-vdW-DF2": -0.77, "RPBE": 0.02}, {"member": "Zn(C₂H₅)₂(g) → ZnC₂H₅* + C₂H₅*", "r²SCAN+rVV10": -1.25, "HSE06-D3(BJ)": -1.56, "rev-vdW-DF2": -1.01, "RPBE": 0.04}], "agreement": {"margin": 0.03, "all methods but RPBE": {"on_each_member's_sign": {"agree": 19, "disagree": 0, "too_close_to_tell": 1}, "on_each_pair's_order": {"agree": 172, "disagree": 5, "too_close_to_tell": 13}}, "all methods": {"on_each_member's_sign": {"agree": 2, "disagree": 16, "too_close_to_tell": 2}, "on_each_pair's_order": {"agree": 135, "disagree": 37, "too_close_to_tell": 18}}, "HSE06-D3(BJ) against r²SCAN+rVV10": {"on_each_member's_sign": {"agree": 19, "disagree": 0, "too_close_to_tell": 1}, "on_each_pair's_order": {"agree": 180, "disagree": 0, "too_close_to_tell": 10}, "mean_difference": -0.239, "mean_absolute_difference_as_percent_of_the_mean_size": 42.4, "mean_absolute_difference_in_changes_between_members_as_percent_of_their_mean_size": 21.1}, "rev-vdW-DF2 against r²SCAN+rVV10": {"on_each_member's_sign": {"agree": 19, "disagree": 0, "too_close_to_tell": 1}, "on_each_pair's_order": {"agree": 174, "disagree": 4, "too_close_to_tell": 12}, "mean_difference": 0.108, "mean_absolute_difference_as_percent_of_the_mean_size": 18.6, "mean_absolute_difference_in_changes_between_members_as_percent_of_their_mean_size": 16.7}, "ωB97M-V against r²SCAN+rVV10": {"on_each_member's_sign": {"agree": 7, "disagree": 0}, "on_each_pair's_order": {"agree": 19, "disagree": 0, "too_close_to_tell": 2}, "mean_difference": -0.09, "mean_absolute_difference_as_percent_of_the_mean_size": 18.6, "mean_absolute_difference_in_changes_between_members_as_percent_of_their_mean_size": 11.1}, "RPBE against r²SCAN+rVV10": {"on_each_member's_sign": {"agree": 2, "disagree": 15, "too_close_to_tell": 3}, "on_each_pair's_order": {"agree": 142, "disagree": 29, "too_close_to_tell": 19}, "mean_difference": 0.897, "mean_absolute_difference_as_percent_of_the_mean_size": 154.2, "mean_absolute_difference_in_changes_between_members_as_percent_of_their_mean_size": 68.0}}}]}